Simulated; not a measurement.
{"formula": "LaIr2", "space_group": "Fd-3m", "property": "relaxed structure and ground state", "method": {"name": "RPBE", "program": "dft", "in_general": "The crystal is relaxed with density functional theory in a plane-wave PAW code, using RPBE, a GGA functional, with spin. DFT starts from a learned potential's guess (PET-MAD or PET-OMat) where that lies near the starting structure, and from the starting structure too where the guess goes far. A few collinear magnetic orders are tried wherever a moment survives, and the relaxation keeps the starting symmetry unless such an order lowers it. All this is at 0 K, for perfectly ordered crystals, without zero-point energy, spin–orbit coupling, a Hubbard U or long-range dispersion forces."}, "values": {"volume_Å3_per_atom": 19.65, "density_g_per_cm3": 14.74, "formation_energy_eV_per_atom": -0.699, "band_gap_eV": 0.0, "magnetic_order": "none"}, "structure": {"origin_choice": 2, "cell": {"a": 7.784}, "sites": [["La", "8a", 0.125, 0.125, 0.125], ["Ir", "16d", 0.5, 0.5, 0.5]], "relaxed_in": "RPBE", "starting_structure": "a measured one from the Crystallography Open Database", "before_relaxation": {"space_group": "Fd-3m", "origin_choice": 2, "cell": {"a": 7.686}, "sites": [["La", "8a", 0.125, 0.125, 0.125], ["Ir", "16d", 0.5, 0.5, 0.5]]}}, "measured": ["Measured at an unlisted temperature: a = 7.686 Å (Compton and Matthias, Acta Crystallographica 12, 651, 1959; COD 2310884). The relaxed volume is 3.9% larger."], "notes_on_the_results": {"notes": ["Relaxed LaIr₂: space group Fd-3m, 6 atoms in the primitive cell, 19.65 Å³ per atom, 14.74 g/cm³", "Neighbours: La has 12 Ir at 3.23 Å and 4 La at 3.37 Å. Ir has 6 Ir at 2.75 Å and 6 La at 3.23 Å [icosahedron].", "Formation energy: −0.699 eV per atom, from double hcp La (space group P6_3/mmc) and fcc Ir (space group Fm-3m).", "Magnetism: no moments. No lower state came from starting with parallel spins.", "Band gap (RPBE): none, so it is a metal. The density of states at the Fermi level, averaged over about 0.1 eV, is 0.38 per eV per atom."]}, "run_times": {"this_calculation": ["RPBE single point, 5 runs (6 atoms): from 5 s (7×7×7 k-mesh, light settings) to 9 s (5×5×5 k-mesh, spin-polarised) on 4 vCPUs (AMD EPYC), summing to 35 s.", "RPBE relaxation (6 atoms, 7×7×7 k-mesh, 5 steps): 9 s on 4 vCPUs (AMD EPYC).", "RPBE single point with band energies (6 atoms, 7×7×7 k-mesh, bands at 72 k-points): 13 s on 4 vCPUs (AMD EPYC).", "Together these used 3.8 vCPU-minutes."]}}